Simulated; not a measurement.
{"material": "amorphous Hf₀.₆Si₀.₄O₁.₄₅N₀.₃₆ on GaN", "family": "amorphous insulators on GaN and silicon carbide", "design": {"channel": "GaN", "host": "Hf", "guest": "Si", "share": 0.4, "nitrogen": 0.2}, "what": "one cell of amorphous Hf₀.₆Si₀.₄O₁.₄₅N₀.₃₆", "formula": "Hf23N14O55Si15", "method": "Quenched from the melt with the learned potential PET-MAD, which also gave the vibrations, and relaxed with its cell in r²SCAN (our DFT code). The gap with vibrations is from one snapshot, so its difference from the gap at rest is noisy. A gap is at Γ. It passes over one filled level for every 20 anions, and up to as many empty ones that are spread over fewer than ten atoms. The optical permittivity is from r²SCAN in VASP.", "check_against_measurements": {"summary": "Barriers for holes were compared with 18 photoemission values from three groups, mostly of simple oxides on GaN. A change of insulator within one group's values was 0.63 eV off, against 1.03 eV for predicting no change, but among the metal oxides alone it was hardly better than predicting no change. Barriers for electrons failed the same check (1.6 eV off, no better than no change), and oxynitrides, the interface's own dipole and the other properties are unchecked.", "properties": {"barrier for holes": {"bar": "missed, with an error in a change of 0.63 eV, where 0.5 was allowed and predicting no change gives 1.03", "least_change_taken_as_resolved": "0.65 eV"}}, "failed": {"barrier for electrons": "an error in a change of 1.63 eV, against a bar of 0.50 and 1.60 for predicting no change"}}, "known_limit": "Against 12 measured cases on GaN and SiC, ten of this method's conduction edges were within about 0.8 eV, as often high as low. MgO's was about 3 eV too low, and that of an oxide of Al and Ti 1.5 eV too high. So a change in the barrier for electrons between insulators was no better than predicting none.", "caveats": ["By our own rule, a cell is partly crystallised if its cations' strongest Bragg peak is over half a perfect crystal's. Glassy ones have 0.15 to 0.4 of it, and some lie between.", "The hybrid's gaps of these glasses can miss those of real films by about 2 eV either way. Silica's is 9.9 eV against a measured 8.9 (Afanas'ev and Stesmans, 2000), and MgO's barriers on GaN are 2.3 eV for holes and 0.1 for electrons, against a measured 1.2 and 2.8 (Supardan and colleagues, 2019)."], "quench_ps": 14.1, "partly_crystallised": false, "density_g_cm3": 6.235, "optical_permittivity_zz": 3.623, "gap_ev": {"r2scan": 3.942, "hse06": 4.881, "dielectric_dependent_pbe0": 5.859, "dielectric_dependent_pbe0_with_vibrations": 5.713}, "cations": {"Hf": {"anions_around": 5.87, "median_bond_angstrom": 2.104}, "Si": {"anions_around": 3.933, "median_bond_angstrom": 1.649}}, "largest_force_left_ev_angstrom": 0.048, "structure_from_learned_potential": {"lattice_angstrom": [[11.42, 0.0, 0.0], [0.0, 11.42, 0.0], [0.0, 0.0, 11.42]], "sites_fractional": [["O", 0.2403, 0.9873, 0.5912], ["O", 0.5594, 0.4005, 0.4517], ["O", 0.8564, 0.5377, 0.1607], ["O", 0.3181, 0.9187, 0.9687], ["N", 0.2801, 0.6962, 0.1789], ["O", 0.0811, 0.8092, 0.2164], ["Si", 0.1619, 0.704, 0.2611], ["Si", 0.797, 0.5291, 0.6994], ["Hf", 0.3169, 0.6276, 0.4986], ["O", 0.8895, 0.5434, 0.4114], ["Hf", 0.3854, 0.3018, 0.3916], ["O", 0.8018, 0.8203, 0.9474], ["N", 0.9662, 0.0107, 0.2175], ["Si", 0.0196, 0.0507, 0.0874], ["Si", 0.2746, 0.2127, 0.8712], ["O", 0.6949, 0.2409, 0.5468], ["Hf", 0.8285, 0.4597, 0.9446], ["O", 0.6969, 0.6704, 0.0818], ["O", 0.3824, 0.5775, 0.0245], ["O", 0.3555, 0.3241, 0.8352], ["Hf", 0.6398, 0.0821, 0.4965], ["Hf", 0.5668, 0.8171, 0.313], ["Hf", 0.3644, 0.7554, 0.0376], ["O", 0.5002, 0.7859, 0.1448], ["N", 0.2785, 0.2789, 0.5547], ["N", 0.1627, 0.0194, 0.1205], ["Hf", 0.1381, 0.1348, 0.6071], ["O", 0.4417, 0.6194, 0.6177], ["O", 0.1104, 0.5713, 0.2471], ["N", 0.5134, 0.329, 0.6731], ["Hf", 0.8298, 0.7644, 0.7902], ["O", 0.5626, 0.2668, 0.8879], ["O", 0.4864, 0.2401, 0.2669], ["O", 0.7856, 0.0287, 0.5811], ["Si", 0.3029, 0.0296, 0.0608], ["N", 0.2189, 0.764, 0.6348], ["Hf", 0.561, 0.5568, 0.0187], ["N", 0.9815, 0.1252, 0.7302], ["O", 0.1049, 0.3992, 0.4422], ["Hf", 0.8084, 0.9432, 0.2858], ["N", 0.9521, 0.0706, 0.9645], ["O", 0.5554, 0.0472, 0.6688], ["O", 0.0086, 0.3086, 0.2647], ["Si", 0.7732, 0.6512, 0.2029], ["Hf", 0.4094, 0.1879, 0.6463], ["Hf", 0.2707, 0.9099, 0.7532], ["Hf", 0.6859, 0.1653, 0.9358], ["O", 0.6189, 0.99, 0.8902], ["O", 0.2015, 0.5206, 0.612], ["O", 0.6712, 0.834, 0.7287], ["Si", 0.9973, 0.014, 0.8389], ["O", 0.3104, 0.1544, 0.9935], ["Hf", 0.4564, 0.668, 0.7795], ["Si", 0.9068, 0.0237, 0.6424], ["O", 0.4502, 0.8681, 0.7566], ["O", 0.82, 0.2782, 0.9025], ["O", 0.2955, 0.7171, 0.847], ["O", 0.0895, 0.3161, 0.6639], ["N", 0.6752, 0.9207, 0.1793], ["O", 0.5002, 0.5014, 0.1861], ["O", 0.1465, 0.2815, 0.8992], ["O", 0.7194, 0.0906, 0.3388], ["Si", 0.1378, 0.4142, 0.9684], ["Hf", 0.1515, 0.6407, 0.7542], ["O", 0.4577, 0.7018, 0.3988], ["O", 0.8566, 0.7569, 0.2521], ["O", 0.5271, 0.9757, 0.3726], ["O", 0.474, 0.1681, 0.4877], ["Si", 0.1731, 0.3853, 0.5702], ["O", 0.0765, 0.1741, 0.4497], ["Hf", 0.9782, 0.295, 0.8073], ["Si", 0.6203, 0.3562, 0.575], ["O", 0.8169, 0.6535, 0.6272], ["O", 0.9695, 0.7891, 0.473], ["Si", 0.1032, 0.9479, 0.2437], ["O", 0.1148, 0.938, 0.8301], ["N", 0.2749, 0.1169, 0.7596], ["O", 0.9969, 0.7016, 0.7891], ["O", 0.7214, 0.8528, 0.4181], ["Si", 0.5775, 0.9364, 0.7575], ["O", 0.7605, 0.5934, 0.8311], ["N", 0.5129, 0.5102, 0.8459], ["Hf", 0.1289, 0.8582, 0.5056], ["O", 0.4106, 0.024, 0.1506], ["Si", 0.1094, 0.2757, 0.3595], ["O", 0.9951, 0.4062, 0.9842], ["O", 0.0178, 0.9898, 0.5634], ["O", 0.6589, 0.1514, 0.0954], ["O", 0.1714, 0.9559, 0.3636], ["O", 0.6975, 0.4658, 0.6229], ["Hf", 0.6496, 0.8426, 0.0238], ["Hf", 0.8267, 0.7022, 0.4492], ["Si", 0.4924, 0.3692, 0.8138], ["Hf", 0.9712, 0.4772, 0.282], ["O", 0.6811, 0.4327, 0.0191], ["Hf", 0.5331, 0.5411, 0.3519], ["N", 0.8958, 0.4383, 0.7569], ["O", 0.898, 0.9336, 0.7594], ["O", 0.5318, 0.731, 0.9345], ["O", 0.1934, 0.7189, 0.4006], ["O", 0.2386, 0.2632, 0.3043], ["O", 0.1654, 0.5113, 0.8724], ["Hf", 0.3132, 0.5185, 0.1808], ["O", 0.2107, 0.4134, 0.0861], ["Hf", 0.5569, 0.0905, 0.2259], ["N", 0.6782, 0.6426, 0.3186], ["N", 0.3485, 0.4918, 0.3726]]}, "structure_after_r2scan": {"lattice_angstrom": [[11.466, 0.122, -0.091], [0.122, 11.356, -0.016], [-0.091, -0.016, 11.461]], "sites_fractional": [["O", 0.2381, 0.9852, 0.5912], ["O", 0.5593, 0.3981, 0.4514], ["O", 0.8588, 0.5347, 0.1642], ["O", 0.3151, 0.9204, 0.9699], ["N", 0.2811, 0.697, 0.1804], ["O", 0.08, 0.8109, 0.2145], ["Si", 0.1628, 0.7054, 0.2601], ["Si", 0.7939, 0.5312, 0.6981], ["Hf", 0.3196, 0.6276, 0.4991], ["O", 0.8946, 0.5444, 0.4126], ["Hf", 0.3851, 0.3007, 0.3944], ["O", 0.8014, 0.8184, 0.9486], ["N", 0.9633, 0.0119, 0.2149], ["Si", 0.0161, 0.0517, 0.0865], ["Si", 0.2759, 0.2108, 0.8701], ["O", 0.6956, 0.2393, 0.5478], ["Hf", 0.8269, 0.458, 0.9424], ["O", 0.6982, 0.6694, 0.0832], ["O", 0.3804, 0.5769, 0.0267], ["O", 0.3609, 0.315, 0.8276], ["Hf", 0.6384, 0.0814, 0.4958], ["Hf", 0.5658, 0.8165, 0.3136], ["Hf", 0.3621, 0.7554, 0.039], ["O", 0.5005, 0.7838, 0.1446], ["N", 0.2772, 0.2775, 0.5557], ["N", 0.1601, 0.0231, 0.121], ["Hf", 0.137, 0.1337, 0.6068], ["O", 0.4431, 0.616, 0.6199], ["O", 0.1121, 0.5727, 0.2454], ["N", 0.515, 0.331, 0.6726], ["Hf", 0.8301, 0.7652, 0.7917], ["O", 0.5687, 0.2663, 0.8867], ["O", 0.4852, 0.2396, 0.2693], ["O", 0.7849, 0.025, 0.5808], ["Si", 0.2998, 0.0315, 0.0625], ["N", 0.2209, 0.7629, 0.6335], ["Hf", 0.56, 0.5567, 0.0237], ["N", 0.9792, 0.1265, 0.729], ["O", 0.1045, 0.3979, 0.4397], ["Hf", 0.8074, 0.9421, 0.2861], ["N", 0.9478, 0.0724, 0.9628], ["O", 0.5555, 0.0478, 0.6703], ["O", 0.011, 0.3066, 0.2617], ["Si", 0.7739, 0.6481, 0.2051], ["Hf", 0.4102, 0.1896, 0.6513], ["Hf", 0.2707, 0.9111, 0.7557], ["Hf", 0.6924, 0.1638, 0.9378], ["O", 0.619, 0.9909, 0.8917], ["O", 0.2005, 0.5202, 0.6099], ["O", 0.67, 0.8336, 0.7292], ["Si", 0.996, 0.0156, 0.8385], ["O", 0.3097, 0.1562, 0.995], ["Hf", 0.4572, 0.6694, 0.78], ["Si", 0.9064, 0.0236, 0.6421], ["O", 0.4505, 0.8712, 0.7605], ["O", 0.822, 0.2787, 0.9014], ["O", 0.2964, 0.7189, 0.846], ["O", 0.0871, 0.3175, 0.6614], ["N", 0.673, 0.919, 0.18], ["O", 0.5005, 0.5007, 0.1881], ["O", 0.1497, 0.284, 0.8948], ["O", 0.7161, 0.0904, 0.3389], ["Si", 0.1384, 0.4163, 0.9656], ["Hf", 0.1524, 0.6416, 0.7514], ["O", 0.4601, 0.702, 0.4016], ["O", 0.8554, 0.7551, 0.2534], ["O", 0.5261, 0.978, 0.3707], ["O", 0.4738, 0.1688, 0.4934], ["Si", 0.1714, 0.3848, 0.5696], ["O", 0.0769, 0.1719, 0.4483], ["Hf", 0.9789, 0.2963, 0.8045], ["Si", 0.6204, 0.3563, 0.5757], ["O", 0.8158, 0.6549, 0.6266], ["O", 0.9688, 0.7915, 0.4703], ["Si", 0.1019, 0.9503, 0.2428], ["O", 0.1145, 0.9398, 0.8306], ["N", 0.2752, 0.113, 0.76], ["O", 0.9981, 0.7034, 0.7855], ["O", 0.7203, 0.8535, 0.4172], ["Si", 0.577, 0.9377, 0.76], ["O", 0.758, 0.5957, 0.829], ["N", 0.5093, 0.5101, 0.8504], ["Hf", 0.1288, 0.8581, 0.5039], ["O", 0.4089, 0.0235, 0.1516], ["Si", 0.1107, 0.272, 0.3581], ["O", 0.9968, 0.4097, 0.9787], ["O", 0.0171, 0.99, 0.5646], ["O", 0.6596, 0.1519, 0.0949], ["O", 0.17, 0.9565, 0.3633], ["O", 0.6945, 0.469, 0.6208], ["Hf", 0.6492, 0.84, 0.0243], ["Hf", 0.8282, 0.7026, 0.4507], ["Si", 0.4953, 0.369, 0.8132], ["Hf", 0.9768, 0.477, 0.2849], ["O", 0.6825, 0.4338, 0.02], ["Hf", 0.535, 0.5401, 0.3527], ["N", 0.8925, 0.4389, 0.7563], ["O", 0.8976, 0.9346, 0.7599], ["O", 0.5305, 0.7293, 0.9372], ["O", 0.1948, 0.7195, 0.3995], ["O", 0.2398, 0.2602, 0.306], ["O", 0.1677, 0.5127, 0.8706], ["Hf", 0.3134, 0.5182, 0.1802], ["O", 0.2109, 0.4138, 0.084], ["Hf", 0.5568, 0.0907, 0.2231], ["N", 0.6783, 0.6411, 0.3182], ["N", 0.3507, 0.4919, 0.3729]]}, "run_times": ["r²SCAN and HSE06 on the channel's crystal in our DFT code (4 atoms): 11 s on 16 vCPUs (Intel Xeon).", "melt, quench and vibrations of the glass with PET-MAD, 6 runs (107 atoms): 1,753 to 2,466 s each on 4 vCPUs (AMD EPYC).", "r²SCAN relaxation of the glass in our DFT code, 6 runs (107 atoms): 233 to 1,098 s each on 16 vCPUs (Intel Xeon).", "levels of the glass in our DFT code, once with HSE06 and twice with dielectric-dependent PBE0, 6 runs (107 atoms): 593 to 858 s each on 16 vCPUs (Intel Xeon).", "melt and quench of the insulator on the channel with PET-MAD, 10 runs (289 atoms): 1,065 to 2,572 s each on 16 vCPUs (AMD EPYC).", "r²SCAN relaxation of the stack in our DFT code, 10 runs (379 atoms): 471 to 1,973 s each on 16 vCPUs (AMD EPYC, Intel Xeon)."]}